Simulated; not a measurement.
{"formula": "ZnP2O6", "space_group": "C2/c", "property": "point defect", "of": {"defect": "Li on Zn's site"}, "method": {"name": "r²SCAN supercell at one k-point, searched from several starting structures in PBEsol, corrected for its size, and set against HSE06's band edges", "program": "VASP 6.6.1, with our DFT code for the band edges and the permittivity, and pydefect 0.10.1 for the correction", "known_error": "Twenty-four acceptors' levels were 0.26 eV from measured ones on average, and mostly too deep, and localised holes were up to 0.8 eV too deep; formation energies were 0.5 eV off for Schottky and Frenkel pairs, nearly all in halides, and a like calculation of neutral oxygen vacancies was 0.8 eV off."}, "notes": ["Charges from +1 to −1 were calculated, in a supercell of 72 atoms whose images lie 9.8 Å apart. There, at one mean-value k-point, away from Γ, VASP relaxed ten defect structures with PBEsol, and then, with r²SCAN, the best at each charge that the defect held. A relaxation stops, often at its first step in the second functional, once it is predicted to gain under 4 meV more in the first or 8 meV in the second, and that gain is counted. One that runs out of steps may have up to 50 meV left. The size correction (after Kumagai and Oba) uses a static permittivity of 5.6 to 7.5 by axis.", "The remaining notes are on the crystal's structure and ground state.", "The gap in r²SCAN is typically 20 to 30% too narrow, by our tests."], "caution": "Some of these results are doubtful; see the notes after them.", "values": {"host_band_gap_eV": 7.08, "stable_charges": [0, -1], "further_charges_may_be_stable": true, "transition_levels": [{"charges": "0/-1", "above_valence_band_eV": 1.7, "below_conduction_band_eV": 5.38, "kind": "hole localised at the defect"}], "formation_energy_with_fermi_level_at_valence_band_top_eV": {"0": 1.38, "-1": 3.07}, "formation_energy_with_fermi_level_in_mid_gap_eV": -0.47, "growth_for_these_energies": {"favours_the_defect": "most", "chemical_potentials_from_elements_at_0_K_eV": {"Li": -4.4, "Zn": -3.95}, "in_equilibrium_with": ["O₂ gas at 1000 K and 1 bar", "solid ZnP₄O₁₁ from the Materials Project", "solid LiZnP₃O₉"]}, "unpaired_electrons": {"0": 1, "-1": 0}, "capture_of_a_carrier": {"charge_before": 0, "captures": "electron", "zero_phonon_line_eV": 5.38, "relaxation_energy_eV": 1.52, "mean_phonon_energy_meV": 101, "huang_rhys_factor": 15.1, "classical_barrier_to_nonradiative_capture_eV": 2.46, "emission_peak_if_radiative_eV": 3.86, "emission_width_at_300_K_eV": 0.94}}, "structure": {"cell": {"a": 9.752, "b": 8.874, "c": 4.982, "beta": 108.44}, "sites": [["Zn", "4e", 0, 0.117, 0.25], ["P", "8f", 0.2132, 0.4101, 0.241], ["O", "8f", 0.125, 0.0734, 0.6578], ["O", "8f", 0.148, 0.494, 0.4584], ["O", "8f", 0.1495, 0.2571, 0.191]], "relaxed_in": "r²SCAN", "starting_structure": "a measured one from the Crystallography Open Database"}, "ground_state": {"method": "r²SCAN", "program": "our DFT code", "energy_above_hull_meV_per_atom": 0, "magnetic_order": "none"}, "notes_on_the_results": {"notes": ["Aligned by the mean electrostatic potential, HSE06's valence-band top lies 0.98 eV below r²SCAN's, and its conduction-band bottom 0.42 eV above r²SCAN's, whose gap is 5.68 eV with the supercell's settings. Unless it is said below, a deep level stays put while those edges move, so its depth changes by that edge's shift.", "At the level (0/−1) the hole is localised on a single O (one with 1 Li and 1 P neighbours). Its energy is taken from the orbital that it empties, in the distorted cell with that orbital filled, since r²SCAN would spread it out, and moves with the valence-band top from r²SCAN to HSE06. It isn't known whether the defect can turn positive, since no starting structure put a second hole into the first one's distortion.", "At a charge of −1, it has 6 O at 1.98 to 2.28 Å, where Zn had 6 O at 2.01 to 2.22 Å. At a charge of 0 the defect has the localised hole. 82% of its orbital is on one O. The O's bond to P, of 1.46 Å, lengthens by 0.11 Å, and its bond to Li, of 2.00 Å, lengthens by 0.28 Å.", "At a charge of 0 the defect can capture an electron from the conduction-band bottom, which frees 5.38 eV. The atoms then move, by 1.9 amu^½ Å in mass-weighted distance, and give 1.52 eV to phonons, so the emission peaks at 3.86 eV. Of that relaxation, 0.42 eV is the correction for the cell's size, mostly for the ions' polarisation beyond it. The motion and its forces are only those within the cell. By the forces that set off that motion, the phonons' mean energy is 101 meV, and so the Huang–Rhys factor is 15. That makes the band 0.92 eV wide at half its height in the cold, and 0.94 eV at 300 K. The two states' parabolas cross 2.5 eV up, which is the classical barrier to capture without light. Any error in HSE06's gap passes into these energies. Stiff modes rule the phonons' mean energy, so the Huang–Rhys factor is a lower bound. The electron is taken from its band's edge, though by this method it first traps itself in this crystal, by 0.66 eV, which would lower the zero-phonon line by as much. In our tests in GaN, this method's emission peaks were 0.15 to 0.9 eV too low.", "By this method a hole also traps itself in the perfect crystal, by 0.80 eV, so no more than the rest of its depth binds it to the defect.", "With the Fermi level at the valence-band top, the formation energy is 2.54 eV at a charge of +1. By these runs that charge is never stable, and in a larger cell the defect may not keep it.", "O₂ is taken as no richer than at 1000 K and 1 bar, and all else is at 0 K. With the Fermi level less than 4.01 eV below the conduction-band bottom its energy is below zero, so it would form until it had pushed the Fermi level back.", "Only the nearest neighbours are listed, so longer bonds may be left out. HSE06 often makes so wide a gap too narrow, by a few tenths of an eV or, in the widest, by over 2 eV, so levels may lie further from one edge or both than is given, and one just inside the true gap may be missed. The edges' error also passes into the formation energies of charged states, and of those with a shallow or localised carrier."]}, "run_times": {"this_property": ["Our DFT code, r²SCAN single point (18 atoms, 48 k-points): 9 s on 4 vCPUs (AMD EPYC).", "Our DFT code, HSE06 single point with band energies (18 atoms, 30 k-points, bands at 3 k-points): 57 s on 16 vCPUs (AMD EPYC).", "Our DFT code, r²SCAN single point with band energies (18 atoms, 90 k-points, bands at 4 k-points): 16 s on 4 vCPUs (AMD EPYC).", "Our DFT code, r²SCAN DFPT Γ-point phonons, permittivity and Born charges with their ground state (18 atoms, 48 k-points, further k-points of its own for the field's response): 29 s on 16 vCPUs (AMD EPYC).", "pydefect, finite-size charge corrections, 17 runs: 2 to 3 s each on 4 vCPUs (AMD EPYC), summing to 38 s.", "Its runs, timed or not, include those on the perfect crystal, and any on an element, but not those behind its hull of competing phases."]}}